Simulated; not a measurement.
{"defect": "a dangling bond on Al, backed by three N", "passivant": "H", "place": "0.7 Å into the Al₀.₂₅Ga₀.₇₅N from interface 1, the metal face, (0001), of Al₀.₂₅Ga₀.₇₅N under Si₃N₄", "stack": "Si₃N₄ on the polar faces of Al₀.₂₅Ga₀.₇₅N", "series": ["one dangling bond's passivants (at H159, a dangling bond on Al, backed by three N) in a stack of Si₃N₄ on the polar faces of Al₀.₂₅Ga₀.₇₅N, by the passivant", "H on the dangling bonds in a stack of Si₃N₄ on the polar faces of Al₀.₂₅Ga₀.₇₅N", "H, at the dangling bond that H159 leaves in a stack of Si₃N₄ on the polar faces of Al₀.₂₅Ga₀.₇₅N, and in stacks of the same bonding, by the channel's share of Al"], "model": "The clean cell has 292 atoms and is 11.5 × 11.5 Å in the plane. It repeats 12 Å of Al₀.₂₅Ga₀.₇₅N and 11 Å of amorphous Si₃N₄, with no vacuum. In the plane the Al₀.₂₅Ga₀.₇₅N has r²SCAN's lattice constant of GaN (a = 3.184 Å). About a quarter of each plane's cations are Al, at random, but its band edges are an ordered alloy's. The film is one small network of about 3.0 g/cm³, which stands in for the glass. 10% of its atoms are H, which its band edges and permittivity leave out. Interface 1 has ten Ga–N and three Al–N bonds to the film. Interface 2 has seven N–Si bonds to the film, with three threefold N atoms left unbonded to it. Both faces' bonding was chosen by counting electrons, to fill every bond and to offset the crystal's polarisation. In r²SCAN the highest filled level, which lies mostly on N in the film, is 0.5 eV over the channel's valence edge. The cell has one twofold N atom, five fourfold N atoms and one fivefold Si atom. The cell has the bonds of a model of Si₃N₄ on the polar faces of GaN. That is one of 48 networks that were annealed by switching bonds under a model of springs, with 21 H atoms on chosen sorts of site. The learned potential PET-MAD relaxed the lowest, and r²SCAN chose among eight for a low energy, a clean gap, a small field in the channel and a usual density. The cell was aged until 47 anneals and pushes with PET-MAD proposed nothing that r²SCAN put 0.01 eV lower. r²SCAN then relaxed its atoms and its period. A real interface has many local structures, and this is only one.", "method": "Plane-wave PAW DFT in our DFT code, with waves that fade out about a cutoff of 510 eV and end at 561, the one k-point (¼, ¼, ¼) and 0.01 eV of Gaussian smearing. The meta-GGA r²SCAN and the screened hybrid HSE06 each relaxed all the atoms, at a fixed lattice. The learned potential PET-MAD, which knows no charge, relaxed 12 starts of the bare defect and 13 with the passivant, and proposed their forms. Rough neutral single points, and then the relaxed states' orbitals, suggested which charges could be stable with the Fermi level between about 0.0 and 5.2 eV on HSE06's scale below. No charge past ±4 was tried, nor past ±2 in a cell that differs from the clean one only by an O atom or an added H. r²SCAN relaxed the likeliest forms, and any that were built by rule, with the charge +1, 0 or −1 when bare and +2, +1 or 0 with the passivant. In each charge that the passivated one held, it also relaxed any new form among the lowest two that another learned potential found from those forms and 32 or more distortions. HSE06 relaxed the lowest of them, and further starts. Each charge's lowest state was then solved again with a free spin and a search for lower electronic states. A charge counts only if it stays at the defect, and its periodic images are removed by this study's own solution of Komsa and Pasquarello's model for layered dielectrics. The single points are only of the charges that HSE06 holds. So small a cell can't show a shallow level. A layer's band edges are calculated apart, in the same functional on a k-mesh, and lined up by the potential at its inner atoms. They are the bulk material's, and lack a thin layer's confinement, though a monolayer's are those of the lone sheet. A crystal's have r²SCAN's shift from spin–orbit coupling, which nothing else has, and a glass's lie in the tails of its bands. No energy has vibrations or temperature.", "known_errors": "Against 10 measured activation energies of H₂'s reaction with dangling bonds and of the H's loss, with zero-point terms, HSE06 was 0.35 eV off on average (16% of their size). That missed our marks, but beat predicting no change between like cases. The others' mean misses were: HISS 0.36 eV (17%), r²SCAN 0.39 eV (18%). At the Si and Ge of a channel, its barriers counted from H₂ in the gas were on average 0.33 eV too low (21%), and its energies to free an H atom 0.48 eV too high (18%). Some of the measured barriers count from H₂ dissolved in the oxide, which could move that first error by 0.1 eV (6%) either way. Those are all in Si, SiGe, SiC or SiO₂, and no other material's, passivant's or step's energy was checked. r²SCAN's anharmonic X–H stretches were on average 2.6% from 12 measured ones, some of them on free surfaces. That failed our check, as it did no better between like cases than predicting no change. Against 10 measured levels of dangling bonds at Si and SiC under SiO₂, HSE06 was 0.58 eV off on average (28% of the gap). That failed our check, as it did no better between like cases than predicting no change. On Si its +1/0 levels were on average 0.31 eV too low (28%), and its 0/−1 levels 0.13 eV too high (12%). On SiC those of a C adatom over a second-layer C, which may not be the measured centre, were 2.01 eV too high (62%). On the hollow site, which was tried afterwards, its +1/0 level was 0.43 eV too low (13%), and its 0/−1 level 0.92 eV too high (28%). Against 46 measured levels of main-group defects in bulk crystals, placed in the middle of such stacks' channels, HSE06 gave a value for 43, and was 0.13 eV off on average (7% of the gap). That missed our marks, but beat predicting no change between like cases. Against 24 measured levels of transition metals placed likewise, HSE06 was 0.18 eV off on average (13% of the gap). That passed our check. Against 9 measured levels in insulators, which are less surely assigned, HSE06 gave a value for 7, and was 0.54 eV off on average (8% of the insulator's calculated gap), mostly too low. That missed our marks, but beat predicting no change between like cases. Against 36 measured valence offsets at insulators, HSE06 was 0.73 eV off on average (36% of their size), mostly too low. That missed our marks, but beat predicting no change between like cases. HSE06's isotropic hyperfine couplings were a median of 22% from 9 measured ones. That missed our marks, but beat predicting no change between like cases. This stack's HSE06 barrier for holes from Al₀.₂₅Ga₀.₇₅N into amorphous Si₃N₄, at its (0001) face, is 0.83 eV (19% of the latter layer's calculated gap) under one laboratory's measurement. This stack's HSE06 barrier for electrons from Al₀.₂₅Ga₀.₇₅N into amorphous Si₃N₄, at its (0001) face, is 0.70 eV (94%) over one laboratory's measurement. At the nitride's K centre (a dangling bond on Si with three N behind it), HSE06 had the neutral's spin on that Si, as measured, at 6 of 6 sites, and the measured negative U at 2 of 6 sites (with no value at 1). The mean of its two levels was 1.22 eV too low (27% of the gap). This is no independent check. A 4×4 k-mesh moved r²SCAN's formation energies of seven defects by up to 0.03 eV (about 1%) in a stack on Si that is 12 Å wide, and a Si vacancy's by 0.18 eV (about 5%) in one of 11 Å. The search for forms had one round unless the method says two, and it can miss a lower one, above all in a glass. After one round, a harder search put some charge over 0.1 eV lower in r²SCAN in 18 of 70 random defects, by 0.55 eV on average (19% of those formation energies) and up to 1.3. After two, a third round did so in 8 of 50 others, by 0.47 eV on average (23% of those formation energies) and up to 1.0. A state with fewer than two unpaired electrons had our DFT code's light search for lower electronic states, and its standard one lowered none of 180 such states. In 139 defects, VASP's r²SCAN levels on the same structures differed by 0.02 eV on average (0.8% of the first layer's HSE06 gap). In 73 cases drawn at random, a wider search from another seed found a passivated form over 0.1 eV lower in r²SCAN for 21, by up to 3.44 eV (74% of its binding energy). In 69 cases, VASP's r²SCAN binding energy on the same structures differed by 0.03 eV on average (0.5%).", "notes": ["The passivated site is the clean stack's own, which was built round this H.", "In each charge the search preferred forms in which the passivant stays as a cap on that atom. One with other bonds can be lower.", "At the valence edge the capped site is only metastable, as HSE06 puts it 3.62 eV over the bare defect and a separate proton. The energies given are the capped site's, and no form with the H as a proton beside the bare defect is counted.", "The lone interstitial: In HSE06's charge +1 it brings the new bonds N5–Al50 and N65–H293. In HSE06's charge −1 it brings the new bonds Al50–H293, Al51–H293 and Al56–H293.", "In HSE06 the valence band of amorphous Si₃N₄ reaches into the gap of Al₀.₂₅Ga₀.₇₅N, to 0.74 eV, so a level or a Fermi level under that lies in that band.", "Bare: At a level outside the gap of Al₀.₂₅Ga₀.₇₅N, one of the two charges would in time give its carrier to those bands. It stays at the defect here, since this thin cell's gap is wider or its own atoms hold it.", "With the passivant: Other charges were tried only in r²SCAN, which gave none that HSE06 took up. This cell can't show a shallow level."], "conventions": "Edges, levels and orbitals count from each functional's own valence edge of Al₀.₂₅Ga₀.₇₅N, where that layer comes nearest to the bare defect, though a lone interstitial inside that layer counts from the edge at its own place. A built-in field makes that edge vary with depth, which moves any energy that changes the charge. A binding energy is what it takes to remove the passivant, and a reaction energy is negative where passivation gives energy off. An energy at an edge or at mid-gap has the Fermi level there in Al₀.₂₅Ga₀.₇₅N, and each defect in its lowest held charge. Atoms keep their numbers in the clean stack, added ones follow those, and z runs across the layers. Each near atom is at its periodic image nearest the defect, so a bond may cross the cell's edge. An IAO charge is an atom's charge in our DFT code's intrinsic atomic orbitals.", "band_edges_eV": {"HSE06": {"Al₀.₂₅Ga₀.₇₅N": {"valence": 0.0, "conduction": 3.72}, "amorphous Si₃N₄": {"valence": 0.74, "conduction": 5.18}}, "HISS": {"Al₀.₂₅Ga₀.₇₅N": {"valence": 0.0, "conduction": 4.6}, "amorphous Si₃N₄": {"valence": 0.67, "conduction": 5.94}}, "TASK": {"Al₀.₂₅Ga₀.₇₅N": {"valence": 0.0, "conduction": 3.68}, "amorphous Si₃N₄": {"valence": 0.83, "conduction": 5.34}}, "r²SCAN": {"Al₀.₂₅Ga₀.₇₅N": {"valence": 0.0, "conduction": 2.9}, "amorphous Si₃N₄": {"valence": 0.8, "conduction": 4.35}}, "G₀W₀ from HSE06, in the bulk crystal, on HSE06's scale, with no like correction to the defect's levels": {"known_error": "G₀W₀'s edges aren't shown to be better than the hybrids'. It has no vertex terms or vibrations, its gap of Si is 1.41 eV, or 26% over the 1.12 measured at room temperature, and a start from r²SCAN made seven crystals' gaps 6 to 15% narrower.", "Al₀.₂₅Ga₀.₇₅N": {"valence": -0.83, "conduction": 3.66}}}, "binding_energy_eV": {"against a free H atom": {"with both in charge 0": {"HSE06": 3.6, "HISS": 3.73, "r²SCAN": 3.65}, "at the valence edge": {"HSE06": 0.4, "HISS": 0.04, "r²SCAN": 1.13}, "at mid-gap": {"HSE06": 2.26, "HISS": 2.34, "r²SCAN": 2.58}, "at the conduction edge": {"HSE06": 3.6, "HISS": 3.73, "r²SCAN": 3.65}}, "against interstitial H, as found at one place 5.8 Å into the Al₀.₂₅Ga₀.₇₅N": {"at the valence edge, where HSE06 gives that the charge +1": {"HSE06": -3.62, "r²SCAN": -2.31}, "at mid-gap, where HSE06 gives that the charge +1": {"HSE06": 0.1, "r²SCAN": 0.59}, "at the conduction edge, where HSE06 gives that the charge −1": {"HSE06": 2.37, "r²SCAN": 2.59}}}, "reaction_energy_at_mid-gap_eV": {"exchanging atoms with H₂ molecules": {"HSE06": 0.0, "HISS": -0.08, "r²SCAN": -0.24}}, "effect on the gap of Al₀.₂₅Ga₀.₇₅N": {"bare, it has a deep level in the gap; with the passivant, it is neutral across the gap": ["HSE06", "HISS", "r²SCAN"]}, "lowest_held_charges_as_the_Fermi_level_rises_through_that_gap": {"bare": {"HSE06": ["+1", "0"], "HISS": ["+1", "0"], "TASK": ["+1", "0"], "r²SCAN": ["+1", "0"]}, "passivated": {"HSE06": ["0"], "HISS": ["0"], "r²SCAN": ["0"]}}, "charge_transition_levels_eV": {"bare": {"+1/0": {"HSE06": 3.2, "HISS": 3.7, "TASK": 2.88, "r²SCAN": 2.52}, "0/−1": {"HSE06": 4.01, "HISS": 4.69, "TASK": 3.98, "r²SCAN": 3.41}}, "passivated": "No deep level was found."}, "agreement_of_the_functionals": {"spread_of_the_binding_energy_at_mid-gap": "0.32 eV, or 14% of HSE06's binding energy", "all_give_the_reaction_with_the_elements_one_sign": true, "all_give_one_effect_on_the_gap": true}, "bare_at_mid-gap_in_HSE06": [{"charge": "+1", "net_spin_moment_mu_B": 0, "atoms": [{"atom": "Al136", "bonds_angstrom": {"N129": 1.841, "N121": 1.843, "N122": 1.844}, "bond_angles_degrees": [118.4, 120.6, 121.0], "iao_charge": 1.14, "iao_charge_in_the_clean_stack": 0.92}], "largest_move_of_a_host_atom_angstrom": {"within 5 Å": 0.51, "beyond": 0.07}, "included_correction_for_periodic_images_eV": 0.11}], "passivated_in_HSE06": [{"charge": "0", "net_spin_moment_mu_B": 0, "atoms": [{"atom": "Al136", "bonds_angstrom": {"H159": 1.596, "N129": 1.907, "N121": 1.915, "N122": 1.92}, "bond_angles_degrees": [102.4, 104.8, 110.0, 111.4, 113.6, 114.3], "iao_charge": 0.92, "iao_charge_in_the_clean_stack": 0.92}, {"atom": "H159", "bonds_angstrom": {"Al136": 1.596}, "iao_charge": -0.27, "iao_charge_in_the_clean_stack": -0.27}], "distances_across_the_defect_angstrom": {"Al136–H159": 1.6}, "largest_move_of_a_host_atom_angstrom": {"within 5 Å": 0.0, "beyond": 0.0}, "included_correction_for_periodic_images_eV": 0.0, "near_atoms_angstrom": {"Al136": [0.06, 0.1, -0.79], "H159": [-0.06, -0.1, 0.79], "H186": [0.16, 1.04, 1.87], "N129": [-1.71, -0.31, -1.38], "N121": [1.39, -1.16, -1.35], "N122": [0.52, 1.89, -1.31], "Ga150": [-2.2, -2.05, -0.68], "N185": [0.26, 1.78, 2.58], "N266": [-2.83, 1.34, 0.95], "H152": [-0.31, 2.92, 1.44], "N291": [1.23, -0.8, 2.95], "N155": [-2.75, -1.6, 1.37], "H156": [-2.02, -2.1, 1.93], "N280": [-1.67, 0.23, 3.33], "Al106": [1.42, -1.16, -3.27], "Ga114": [-1.69, -0.37, -3.33], "Si194": [-0.39, -0.8, 3.7], "Ga107": [0.55, 1.91, -3.3], "N91": [0.12, 0.09, -3.91]}}], "hydrogen's_vibrations_in_r²SCAN": {"charge": "0", "stretches_with_only_that_bond's_atoms_moving_per_cm": [{"bond": "Al136–H159", "length_angstrom": 1.594, "with_H": {"harmonic": 1908, "anharmonic_fundamental": 1868}, "with_D": {"harmonic": 1373, "anharmonic_fundamental": 1353}}], "harmonic_modes_of_its_H_with_all_other_atoms_held_per_cm": [686, 717, 1893], "their_zero_point_energy_eV": {"H": 0.204, "D": 0.145}}, "charges_tried_and_not_held_with_the_passivant": {"r²SCAN": {"+2": "a hole lay in the stack's own filled states, wholly or in part", "+1": "a hole lay in the stack's own filled states, wholly or in part"}}, "run_times": ["r²SCAN relaxation in our DFT code, 34 runs (291 to 293 atoms): 58 to 549 s each on 16 vCPUs (AMD EPYC, Intel Xeon).", "search of the defect's forms with the learned potential PET-MAD, 4 runs (291 to 293 atoms): 251 to 419 s each on 16 vCPUs (AMD EPYC, Intel Xeon).", "r²SCAN single point with a search for lower states in our DFT code, 8 runs (291 to 293 atoms): 120 to 545 s each on 16 vCPUs (AMD EPYC, Intel Xeon).", "r²SCAN rough single points on the proposed forms in our DFT code, 10 runs (291 to 293 atoms): 68 to 198 s each on 16 vCPUs (AMD EPYC, Intel Xeon).", "HSE06 relaxation in our DFT code, 2 runs (292 atoms): 342 to 509 s each on 16 vCPUs (AMD EPYC, AMD EPYC 9755).", "HSE06 single point with a search for lower states in our DFT code, 7 runs (291 to 293 atoms): 33 to 58 s each on one H200.", "HSE06 relaxation in our DFT code, 8 runs (291 to 293 atoms): 14 to 29 s each on one H200.", "HISS single point with a search for lower states in our DFT code, 4 runs (291 to 292 atoms): 50 to 84 s each on one H200.", "TASK single point with a search for lower states in our DFT code, 4 runs (291 to 292 atoms): 134 to 381 s each on 16 vCPUs (AMD EPYC).", "relaxations with a learned potential, and not DFT, 7 runs (292 to 293 atoms): 7 to 16 s each on one shared H100.", "HSE06 single point with a search for lower states in our DFT code (292 atoms): 696 s on 32 vCPUs (AMD EPYC).", "HISS single point with a search for lower states in our DFT code (292 atoms): 870 s on 32 vCPUs (AMD EPYC).", "r²SCAN displacements of hydrogen in our DFT code (292 atoms): 642 s on 16 vCPUs (AMD EPYC 9755)."]}